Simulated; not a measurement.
{"formula": "BaTi4O9", "space_group": "Pmmn", "property": "pair of antisites", "of": {"defect": "Ba and Ti on each other's sites", "ends_as": "another defect, in which an exchanged atom lies far from the site that it was given", "charge": 0}, "method": {"name": "r²SCAN supercell, relaxed in a fixed cell", "program": "dft", "known_error": "It wasn't checked against measurement; in seven tests a larger cell changed it by up to 0.34 eV, and may change it by more where the two atoms aren't neighbours or leave their sites."}, "notes": ["Two nearby atoms of unlike elements, from among Ba and Ti, were exchanged in a supercell of 112 atoms that repeats every 9.9 Å, and all atoms were relaxed in the fixed cell.", "Only the neutral defect was calculated, though in a crystal with a gap a charged one may cost less.", "An element's sites are numbered in the order in which the structure lists them.", "The remaining notes are on the crystal's structure and ground state.", "In a wide-gap oxide of Ti, V, Nb, Ta, Mo or W, the gap in r²SCAN is typically 0 to 15% below the measured edge of absorption, by our tests."], "caution": "Some of these results are doubtful; see the notes after them.", "values": {"energy_to_exchange_two_nearby_atoms_eV": 3.01}, "structure": {"origin_choice": 2, "cell": {"a": 3.786, "b": 14.571, "c": 6.323}, "sites": [["Ba", "2a", 0.25, 0.25, 0.2118], ["Ti", "4e", 0.25, 0.538, 0.695], ["Ti", "4e", 0.25, 0.6284, 0.248], ["O", "2b", 0.25, 0.75, 0.1604], ["O", "4e", 0.25, 0.0104, 0.3485], ["O", "4e", 0.25, 0.0994, 0.7593], ["O", "4e", 0.25, 0.5956, 0.938], ["O", "4e", 0.25, 0.6511, 0.5431]], "relaxed_in": "r²SCAN", "starting_structure": "a calculated one from the Materials Project"}, "ground_state": {"method": "r²SCAN", "program": "dft", "energy_above_hull_meV_per_atom": 9, "magnetic_order": "none"}, "notes_on_the_results": {"notes": ["The cheapest pair is Ba–Ti1 (3.67 Å), whose exchange takes 3.01 eV.", "The exchanged Ti ends 1.3 Å and the exchanged Ba ends 1.1 Å from the site that it was given, so the energy is that of what the swap turns into, and not of a plain pair of antisites. The distances that shorten by 0.4 Å or more, to under 3.6 Å, are 1 O–Ti from 3.09 to 1.63 Å, 1 Ba–Ti from 3.74 to 3.14 Å, 1 O–Ti from 2.84 to 1.97 Å, 3 O–Ti from 2.84 to 2.13 Å, 1 Ba–O from 3.57 to 2.85 Å, 4 Ti–Ti from 4.29 to 3.42 Å and 23 more, which may include new bonds. Besides, 1 Ti, 1 Ba and 1 O move by 1.1 to 2.9 Å.", "The crystal's gap in r²SCAN is 3.23 eV, and the swap leaves no level deep in it, and no free electrons or holes.", "A learned potential (PET-OMat) gave DFT its first guess, and found no other low minimum by pushing the atoms around this pair, leaving aside any in which it goes back. Further pairs were relaxed only with that potential, which puts Ba–Ti2 (3.90 Å) and Ba–Ti2 (4.29 Å) higher, though it can misrank them."]}, "run_times": {"this_property": ["The learned potential PET-OMat, relaxations of a supercell with an antisite pair (112 atoms, 3 defect positions): 3.5 min on 16 vCPUs (AMD EPYC).", "r²SCAN relaxation in a fixed cell, 2 runs (112 atoms, 4 k-points): 35 s (7 steps) and 46 s (8 steps) on 16 vCPUs (AMD EPYC).", "r²SCAN single point, 3 runs (112 atoms): from 35 s (4 k-points, spin-polarised) to 80 s (16 k-points) on 16 vCPUs (AMD EPYC), summing to 2.8 min.", "r²SCAN single point, 2 runs (28 atoms): 8 s (16 k-points) and 15 s (64 k-points) on 4 vCPUs (AMD EPYC).", "Together these used 2.1 vCPU-hours.", "Its runs, timed or not, include those on the perfect crystal."]}}